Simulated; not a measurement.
{"material": "amorphous Ti₀.₆Nb₀.₄O₂.₂ on InGaAs₂", "family": "amorphous insulators on silicon, germanium and other cubic channels", "design": {"channel": "InGaAs2", "host": "Ti", "guest": "Nb", "share": 0.4, "nitrogen": 0}, "what": "one cell of amorphous Ti₀.₆Nb₀.₄O₂.₂", "formula": "Nb12Ti18O66", "method": "Quenched from the melt with the learned potential PET-MAD, which also gave the vibrations, and relaxed with its cell in r²SCAN (our DFT code). The gap with vibrations is from one snapshot, so its difference from the gap at rest is noisy. A gap is at Γ. It passes over one filled level for every 20 anions, and up to as many empty ones that are spread over fewer than ten atoms. The optical permittivity is from r²SCAN in VASP.", "check_against_measurements": {"summary": "This method failed its check, against internal photoemission from one group on 12 channels and photoemission from seven groups on silicon. Between channels, a change in the insulator's conduction edge over the channel's valence edge was 0.68 eV off (root mean square), where 0.5 was allowed and predicting no change gives 0.70. A change of insulator was 0.69 eV off for electrons, against 0.64, and 0.87 for holes, against 0.92. Without silica, both were about twice as far off as predicting no change. Against internal photoemission, the conduction edges of insulators other than silica lay 0.5 eV too low on silicon, on average, and 0.5 eV too high on germanium. Barriers for holes were 0.7 eV too high on average, and Al₂O₃'s and HfO₂'s on silicon 0.9 to 2.3 eV too high. Nine of the alloy channels weren't compared, SiGe among them. The channel's gap, which the barrier for electrons subtracts, is unchecked, as are the density, the permittivity and the bonds.", "properties": {}}, "caveats": ["By our own rule, a cell is partly crystallised if its cations' strongest Bragg peak is over half a perfect crystal's. Glassy ones have 0.15 to 0.4 of it, and some lie between.", "The hybrid's gaps of these glasses can miss those of real films by about 2 eV either way. Silica's is 9.9 eV against a measured 8.9 (Afanas'ev and Stesmans, 2000)."], "quench_ps": 14.4, "partly_crystallised": false, "density_g_cm3": 3.497, "optical_permittivity_zz": 4.207, "gap_ev": {"r2scan": 3.39, "hse06": 4.517, "dielectric_dependent_pbe0": 5.167, "dielectric_dependent_pbe0_with_vibrations": 4.813}, "cations": {"Nb": {"anions_around": 5.5, "median_bond_angstrom": 1.956}, "Ti": {"anions_around": 5.278, "median_bond_angstrom": 1.888}}, "largest_force_left_ev_angstrom": 0.038, "structure_from_learned_potential": {"lattice_angstrom": [[11.342, 0.0, 0.0], [0.0, 11.342, 0.0], [0.0, 0.0, 11.342]], "sites_fractional": [["Nb", 0.6393, 0.6259, 0.6726], ["O", 0.031, 0.5563, 0.9371], ["Nb", 0.5245, 0.5122, 0.4635], ["O", 0.9647, 0.4362, 0.1558], ["O", 0.589, 0.5308, 0.8056], ["O", 0.9446, 0.1783, 0.08], ["Nb", 0.4554, 0.1463, 0.6974], ["Nb", 0.848, 0.9965, 0.6434], ["Ti", 0.1258, 0.37, 0.6591], ["Ti", 0.0576, 0.5623, 0.1324], ["Ti", 0.2068, 0.5326, 0.9083], ["Ti", 0.4296, 0.3777, 0.8992], ["Ti", 0.9214, 0.5229, 0.5624], ["O", 0.128, 0.5689, 0.2883], ["O", 0.7888, 0.874, 0.0562], ["O", 0.7311, 0.3045, 0.1555], ["O", 0.2051, 0.8242, 0.642], ["O", 0.9781, 0.701, 0.1473], ["Nb", 0.0616, 0.8035, 0.7674], ["O", 0.3184, 0.2922, 0.9796], ["O", 0.7795, 0.8894, 0.5367], ["O", 0.7414, 0.7749, 0.2582], ["O", 0.0704, 0.4714, 0.5079], ["O", 0.3803, 0.1403, 0.5549], ["O", 0.1847, 0.3981, 0.8145], ["O", 0.5686, 0.9574, 0.1775], ["Ti", 0.5186, 0.87, 0.8291], ["O", 0.8068, 0.0463, 0.2274], ["O", 0.2048, 0.5464, 0.0675], ["Ti", 0.8373, 0.0488, 0.0759], ["O", 0.389, 0.2945, 0.7674], ["O", 0.991, 0.6667, 0.7084], ["O", 0.6162, 0.5263, 0.3202], ["O", 0.2639, 0.3655, 0.3226], ["O", 0.2364, 0.9904, 0.0936], ["Ti", 0.8901, 0.2971, 0.1807], ["O", 0.4791, 0.1974, 0.118], ["O", 0.5892, 0.233, 0.6728], ["O", 0.7945, 0.574, 0.6765], ["O", 0.623, 0.5477, 0.0789], ["Ti", 0.686, 0.5051, 0.9318], ["O", 0.4667, 0.6033, 0.5976], ["O", 0.2496, 0.6207, 0.5241], ["O", 0.4288, 0.7746, 0.7399], ["Nb", 0.3351, 0.2732, 0.1767], ["O", 0.6537, 0.6804, 0.4996], ["O", 0.8853, 0.6511, 0.4599], ["Nb", 0.5078, 0.5554, 0.1989], ["O", 0.4119, 0.9175, 0.9346], ["O", 0.9254, 0.8789, 0.3367], ["Ti", 0.2639, 0.9796, 0.9336], ["O", 0.4152, 0.4273, 0.1493], ["O", 0.8463, 0.3937, 0.519], ["O", 0.1287, 0.2212, 0.7023], ["O", 0.3926, 0.5556, 0.3561], ["O", 0.661, 0.7676, 0.7517], ["O", 0.2075, 0.6481, 0.7889], ["Ti", 0.6231, 0.2306, 0.0634], ["O", 0.5325, 0.0043, 0.7404], ["O", 0.2521, 0.3647, 0.5454], ["O", 0.8173, 0.4262, 0.8911], ["O", 0.6328, 0.4457, 0.5739], ["Ti", 0.779, 0.8113, 0.8886], ["O", 0.9208, 0.2309, 0.3198], ["Ti", 0.1118, 0.0818, 0.1168], ["Ti", 0.9036, 0.8324, 0.1847], ["O", 0.9419, 0.8089, 0.8846], ["O", 0.4732, 0.3528, 0.4458], ["Nb", 0.2116, 0.5038, 0.4081], ["O", 0.4902, 0.7193, 0.1777], ["O", 0.3199, 0.0917, 0.8095], ["Nb", 0.9432, 0.0613, 0.3469], ["O", 0.6132, 0.8123, 0.9594], ["Nb", 0.7212, 0.2834, 0.5674], ["Nb", 0.3014, 0.7003, 0.6617], ["O", 0.3605, 0.1747, 0.3089], ["O", 0.1807, 0.2299, 0.1463], ["Ti", 0.346, 0.2625, 0.4445], ["O", 0.9806, 0.4406, 0.7097], ["O", 0.7066, 0.1105, 0.0005], ["O", 0.3706, 0.5224, 0.902], ["O", 0.688, 0.2157, 0.4375], ["O", 0.9969, 0.9354, 0.692], ["O", 0.7867, 0.6408, 0.9052], ["Ti", 0.7791, 0.7608, 0.4285], ["O", 0.1737, 0.8634, 0.8819], ["O", 0.0913, 0.0643, 0.2847], ["O", 0.8067, 0.1566, 0.6517], ["Ti", 0.9154, 0.5436, 0.8281], ["Ti", 0.2219, 0.2212, 0.8442], ["Nb", 0.6204, 0.8243, 0.1349], ["O", 0.786, 0.9465, 0.7932], ["O", 0.5845, 0.3472, 0.9514], ["O", 0.95, 0.0586, 0.5051], ["O", 0.9857, 0.9568, 0.1041], ["O", 0.1441, 0.12, 0.9396]]}, "structure_after_r2scan": {"lattice_angstrom": [[11.438, -0.016, 0.15], [-0.016, 11.168, 0.292], [0.15, 0.292, 11.281]], "sites_fractional": [["Nb", 0.6463, 0.6328, 0.6686], ["O", 0.0338, 0.5096, 0.9296], ["Nb", 0.4802, 0.5054, 0.4918], ["O", 0.9586, 0.4438, 0.1691], ["O", 0.5819, 0.5362, 0.8174], ["O", 0.9405, 0.1939, 0.0755], ["Nb", 0.4672, 0.1439, 0.6988], ["Nb", 0.8617, 0.0053, 0.6312], ["Ti", 0.099, 0.3541, 0.6596], ["Ti", 0.0658, 0.5624, 0.1616], ["Ti", 0.2007, 0.5117, 0.9163], ["Ti", 0.4426, 0.4056, 0.8626], ["Ti", 0.9264, 0.543, 0.5699], ["O", 0.1238, 0.5678, 0.3117], ["O", 0.7945, 0.8779, 0.0492], ["O", 0.7167, 0.305, 0.1554], ["O", 0.2008, 0.7564, 0.6275], ["O", 0.9885, 0.7049, 0.1438], ["Nb", 0.0665, 0.7865, 0.7611], ["O", 0.3112, 0.3534, 0.9564], ["O", 0.7861, 0.9213, 0.5186], ["O", 0.7515, 0.7793, 0.2569], ["O", 0.0806, 0.4948, 0.5379], ["O", 0.3809, 0.1211, 0.5649], ["O", 0.18, 0.4004, 0.7841], ["O", 0.5792, 0.9657, 0.1683], ["Ti", 0.5142, 0.8585, 0.8353], ["O", 0.8085, 0.0465, 0.2228], ["O", 0.2004, 0.5463, 0.0728], ["Ti", 0.8373, 0.0609, 0.0708], ["O", 0.3994, 0.3045, 0.7513], ["O", 0.9861, 0.6425, 0.7141], ["O", 0.5893, 0.5239, 0.3529], ["O", 0.2585, 0.3635, 0.3139], ["O", 0.2239, 0.9741, 0.0884], ["Ti", 0.8768, 0.304, 0.1772], ["O", 0.4643, 0.1946, 0.1024], ["O", 0.601, 0.2303, 0.6728], ["O", 0.7914, 0.5623, 0.682], ["O", 0.6277, 0.5544, 0.0953], ["Ti", 0.6816, 0.5093, 0.9458], ["O", 0.4808, 0.6312, 0.6059], ["O", 0.3055, 0.5314, 0.565], ["O", 0.4106, 0.7793, 0.7476], ["Nb", 0.3382, 0.2767, 0.1761], ["O", 0.6778, 0.7083, 0.5106], ["O", 0.9029, 0.6742, 0.4667], ["Nb", 0.5074, 0.5578, 0.2159], ["O", 0.4082, 0.9027, 0.9439], ["O", 0.9341, 0.8823, 0.3281], ["Ti", 0.2669, 0.9773, 0.9287], ["O", 0.4223, 0.4317, 0.1569], ["O", 0.8473, 0.4203, 0.508], ["O", 0.1396, 0.2026, 0.7134], ["O", 0.373, 0.5601, 0.3553], ["O", 0.6598, 0.77, 0.7538], ["O", 0.1889, 0.6557, 0.8253], ["Ti", 0.6164, 0.2319, 0.0603], ["O", 0.5382, 0.9993, 0.749], ["O", 0.197, 0.3177, 0.5157], ["O", 0.8046, 0.4147, 0.9164], ["O", 0.615, 0.4543, 0.5802], ["Ti", 0.7859, 0.8119, 0.8857], ["O", 0.908, 0.2322, 0.3171], ["Ti", 0.1145, 0.0844, 0.1014], ["Ti", 0.9088, 0.8357, 0.1761], ["O", 0.9484, 0.7986, 0.8805], ["O", 0.4331, 0.3454, 0.4798], ["Nb", 0.218, 0.4831, 0.4191], ["O", 0.4957, 0.7258, 0.1895], ["O", 0.3448, 0.1054, 0.8292], ["Nb", 0.9504, 0.0643, 0.3419], ["O", 0.6188, 0.81, 0.9623], ["Nb", 0.7263, 0.305, 0.5591], ["Nb", 0.3134, 0.6612, 0.691], ["O", 0.3615, 0.1695, 0.3116], ["O", 0.1945, 0.2322, 0.1299], ["Ti", 0.3245, 0.2331, 0.4515], ["O", 0.9569, 0.4076, 0.7163], ["O", 0.7059, 0.1204, 0.9937], ["O", 0.358, 0.5416, 0.8297], ["O", 0.6793, 0.2518, 0.4305], ["O", 0.9997, 0.911, 0.6685], ["O", 0.7903, 0.6358, 0.9034], ["Ti", 0.7949, 0.7818, 0.4242], ["O", 0.1755, 0.8876, 0.8458], ["O", 0.094, 0.0753, 0.2734], ["O", 0.8195, 0.1676, 0.6303], ["Ti", 0.9116, 0.5188, 0.8344], ["Ti", 0.2344, 0.2345, 0.8356], ["Nb", 0.6265, 0.8274, 0.136], ["O", 0.8001, 0.9477, 0.785], ["O", 0.5738, 0.3558, 0.9536], ["O", 0.9767, 0.0667, 0.4982], ["O", 0.9859, 0.9675, 0.0918], ["O", 0.1537, 0.1286, 0.9377]]}, "run_times": ["r²SCAN and HSE06 on the channel's crystal in our DFT code (8 atoms): 279 s on 16 vCPUs (AMD EPYC).", "melt, quench and vibrations of the glass with PET-MAD, 6 runs (96 atoms): 1,550 to 1,651 s each on 4 vCPUs (AMD EPYC).", "r²SCAN relaxation of the glass in our DFT code, 6 runs (96 atoms): 234 to 542 s each on 16 vCPUs (AMD EPYC).", "levels of the glass in our DFT code, once with HSE06 and twice with dielectric-dependent PBE0, 6 runs (96 atoms): 279 to 1,022 s each on 16 vCPUs (AMD EPYC, Intel Xeon).", "melt and quench of the insulator on the channel with PET-MAD, 10 runs (244 atoms): 596 to 1,836 s each on 16 vCPUs (AMD EPYC, Intel Xeon).", "r²SCAN relaxation of the stack in our DFT code, 10 runs (244 atoms): 278 to 617 s each on 16 vCPUs (AMD EPYC, Intel Xeon)."]}